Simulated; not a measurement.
{"formula": "Cd3MnI8", "space_group": "R-3m", "property": "magnetic ordering temperature, exchange couplings and magnons", "method": {"name": "r²SCAN+U+rVV10 (U = 1.7 eV on Mn) fit to collinear orders' energies, with a classical Monte Carlo", "program": "The DFT code and UppASD 6.0.2", "known_error": "On oxides and fluorides with a U it was mostly too low, and came within a quarter of the measured ordering temperature for 7 of 9 in our first test but only 1 of 11 in a second, where it gave 0.1 to 2 times the measured one, and it was far too high for a ferromagnetic iodide."}, "notes": ["The couplings are from the energies of collinear orders, with the relaxed crystal held. 6 runs were made, in cells of up to 24 atoms. The k-meshes have 12 to 15 points.", "The Curie–Weiss temperature is much rougher than an ordering temperature, and can have the wrong sign where couplings compete.", "A coupling's neighbours are the number of such pairs that an atom of its first site has, on average.", "With the same couplings, quantum spins S would have mean-field and Curie–Weiss temperatures (S + 1)/S times as large as these classical ones.", "With a U the couplings and magnons may still be too strong. Classical spins order too low, which can hide that in the temperature.", "The values leave out spin–orbit coupling.", "The remaining notes are on the crystal's structure and ground state.", "In our tests on five chlorides and bromides, the gap in r²SCAN with a U was up to 1.5 eV too narrow.", "With spin–orbit coupling a gap in r²SCAN+U+rVV10 is usually too narrow, so it needn't be nearer the real one than the gap without.", "r²SCAN+U+rVV10 can choose the wrong magnetic order, or give one to a crystal that really has none."], "caution": "The crystal's structure or ground state is in some doubt; see the notes after the results.", "values": {"neel_temperature_K": null, "mean_field_temperature_K": 3.1, "curie_weiss_temperature_K": -8.9, "model_keeps_the_order": true, "magnon_bandwidth_meV": null, "mean_spins_with_what_they_induce_μB": {"Mn": 5.0}, "chief_couplings": [{"pair": "Mn–Mn", "distance_Å": 8.45, "neighbours": 6, "spins": "67% opposed", "J_meV": -0.23}, {"pair": "Mn–Mn", "distance_Å": 8.45, "neighbours": 6, "spins": "67% opposed", "J_meV": -0.16}]}, "structure": {"cell": {"a": 8.446, "c": 20.702}, "sites": [["Cd", "9d", 0.5, 0, 0.5], ["Mn", "3b", 0, 0, 0.5], ["I", "6c", 0, 0, 0.2497], ["I", "18h", 0.1634, 0.8366, 0.5822]], "relaxed_in": "r²SCAN+U+rVV10 (U = 1.7 eV on Mn)", "starting_structure": "a calculated one from the Alexandria database"}, "ground_state": {"method": "r²SCAN+U+rVV10", "program": "dft", "energy_above_hull_meV_per_atom": 3, "magnetic_order": "antiferromagnetic"}, "notes_on_the_results": {"notes": ["They are fitted to E = −Σ J e·e over pairs of unit vectors, so a positive J favours parallel spins. There are 2 couplings, out to 8.4 Å, which take in those of longer bonds. The fit misses the energies by 0.01 meV per spin, where those energies span 1.5 meV per spin.", "All of one atom's couplings add up to: Mn +0.77 meV. In such a sum each counts as positive where it favours this order. In the model, parallel spins lie 1.5 meV per spin above this order, with the structure held.", "Cooled in UppASD, the model ends in a spiral or canted state, 0.01 meV per spin below this order. That gain is only 2.8% of the cooled state's energy. In that state the Mn–Mn pairs at 8.45 Å that are opposed in this order have a mean cosine of −0.84, and the Mn–Mn pairs at 8.45 Å that are parallel in this order have a mean cosine of +0.71. That is so near to this order that it counts as the same.", "In a classical Monte Carlo (UppASD) it orders at 0.97 K, against 3.1 K in mean field. In one direction the order has next to no stiffness, so the Monte Carlo's figure depends much on the shape of the sample that was simulated, and isn't given as a value.", "Since this order isn't stable in the model, it has no magnons.", "The remaining notes are on the crystal's structure and ground state.", "The crystal's relaxation began in space group C2/m with 12 atoms in the primitive cell, and ended within 0.03 Å of the higher symmetry of space group R-3m.", "The spins lie 8.4 Å or more apart and hardly couple, so they would be paramagnetic at all but the lowest temperatures.", "The ground state's band edges weren't searched for again with spin–orbit coupling, so its gap with that may be too wide."]}, "run_times": {"this_property": ["r²SCAN+U+rVV10 single point, 6 runs (24 atoms, spin-polarised): from 11 s to 22 s (both of those: 12 k-points) on 16 vCPUs (Intel Xeon), summing to 97 s.", "UppASD, classical Heisenberg Monte Carlo temperature scan with the model's ground state (2 spins and 12 couplings per cell, supercells of some thousands of spins): 20 s on 16 vCPUs (Intel Xeon).", "Together these used 31 vCPU-minutes."]}}